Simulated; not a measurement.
{"formula": "ZnBeGe2N4", "space_group": "I-4", "property": "lattice thermal conductivity", "of": {"temperature_K": 600}, "method": {"name": "the phonons' Boltzmann equation with three-phonon, four-phonon and isotope scattering, and wave-like tunnelling between branches, on forces from r²SCAN", "program": "The DFT code, phono3py 4.13 and FourPhonon 1.3, with our own scripts for the force constants", "known_error": "In our test of r²SCAN near 300 K on 44 crystals that are bonded in three dimensions, it lay typically 13% above single crystals' measured values and 50% above polycrystals', and one in ten was off by a factor of 2."}, "notes": ["Zn and Be are ordered here on sites with like surroundings, over which a real sample may mix them at random. The conductivity is the ordered model's. Scattering by disorder is left out, so the disordered alloy's may be several times lower, above all where it mixes unlike masses.", "The conductivity is a mean over directions, for the perfect lattice as it is at 0 K, whether or not that survives to this temperature.", "The force constants were fitted to the forces in 178 randomly displaced supercells, with Born charges found by perturbation theory with r²SCAN.", "The strongest bonds set the cubic forces' share, which says little of a loosely held atom.", "The carriers' medians are weighted by the heat that each mode carries, and that of the free path needn't be the product of the other two. These medians follow whichever modes still carry the heat, so more scattering can raise them.", "Branches are counted from the lowest at each wavevector.", "The phonons' mesh has 1,210 wavevectors, and a listed mode's share of the heat is that of all its equivalent wavevectors together. The modes nearest Γ also stand for the longer waves that the mesh misses, so their shares, and those of the lowest frequencies, depend on the mesh.", "Tunnelling between branches is in the conductivity, and is left out of the shares of the heat and of the medians.", "The grains' walls are taken to scatter every phonon. The values by axis within one grain have the bulk crystal's tunnelling.", "An element's sites are numbered in the order in which the structure lists them.", "Wavevectors q are in the reciprocal axes of the conventional cell.", "The remaining notes are on the crystal's structure and ground state.", "The gap in r²SCAN is typically 20 to 30% too narrow, by our tests."], "structure": {"cell": {"a": 4.352, "c": 8.648}, "sites": [["Zn", "2a", 0, 0, 0], ["Be", "2c", 0, 0.5, 0.25], ["Ge", "2b", 0, 0, 0.5], ["Ge", "2d", 0, 0.5, 0.75], ["N", "8g", 0.2286, 0.2429, 0.3658]], "relaxed_in": "r²SCAN", "starting_structure": "a calculated one from the Open Quantum Materials Database"}, "values": {"conductivity_W_per_m_K": 20, "conductivity_by_axis_W_per_m_K": {"a": 19, "b": 19, "c": 23}, "isotopically_pure_conductivity_W_per_m_K": 22, "conductivity_in_100_nm_grains_W_per_m_K": 11, "conductivity_by_axis_within_one_100_nm_grain_W_per_m_K": {"a": 11, "b": 11, "c": 12}, "frequency_below_which_heat_is_carried_in_100_nm_grains_cm-1": {"50%": 124, "90%": 221}, "percent_of_heat_by_the_lowest_three_branches_in_100_nm_grains": 81, "lattice_thermal_diffusivity_mm2_per_s": 5.7, "isochoric_heat_capacity_MJ_per_m3_K": 3.58, "heat_carriers": {"median_free_path_nm": 62, "median_speed_km_per_s": 4.1, "median_lifetime_ps": 14, "percent_of_heat_capacity_that_carries_half_the_heat": 1.0}, "frequency_below_which_heat_is_carried_cm-1": {"50%": 100, "90%": 185}, "percent_of_heat_by_frequency_cm-1": {"0 to 50": 14, "50 to 75": 19, "75 to 100": 17, "100 to 125": 17, "125 to 150": 15, "150 to 175": 7, "175 to 200": 3, "200 to 225": 2, "225 to 250": 1, "over 250": 4}, "percent_of_heat_by_branch": {"1": 39, "2": 24, "3": 26, "4": 2, "5": 2, "6": 3, "7 to 24": 4}, "modes_that_carry_the_most_heat": [{"branch": 1, "at": "q = (1/11, 0, 1/5)", "equivalent_wavevectors": 8, "frequency_cm-1": 39, "speed_km_per_s": 3.8, "lifetime_ps": 140, "percent_of_heat": 5.3}, {"branch": 3, "at": "q = (1/11, 0, 0)", "equivalent_wavevectors": 4, "frequency_cm-1": 50, "speed_km_per_s": 7.1, "lifetime_ps": 55, "percent_of_heat": 4.1}, {"branch": 3, "at": "q = (1/11, 0, 1/5)", "equivalent_wavevectors": 8, "frequency_cm-1": 86, "speed_km_per_s": 7.8, "lifetime_ps": 19, "percent_of_heat": 3.1}, {"branch": 3, "at": "q = (0, 0, 1/5)", "equivalent_wavevectors": 2, "frequency_cm-1": 58, "speed_km_per_s": 7.3, "lifetime_ps": 54, "percent_of_heat": 2.5}, {"branch": 1, "at": "q = (1/11, 0, 0)", "equivalent_wavevectors": 4, "frequency_cm-1": 35, "speed_km_per_s": 5.0, "lifetime_ps": 61, "percent_of_heat": 2.2}, {"branch": 2, "at": "q = (1/11, 1/11, 1/5)", "equivalent_wavevectors": 8, "frequency_cm-1": 53, "speed_km_per_s": 4.2, "lifetime_ps": 48, "percent_of_heat": 2.0}, {"branch": 2, "at": "q = (1/11, 0, 0)", "equivalent_wavevectors": 4, "frequency_cm-1": 38, "speed_km_per_s": 5.4, "lifetime_ps": 43, "percent_of_heat": 1.8}, {"branch": 1, "at": "q = (1/11, 1/11, 0)", "equivalent_wavevectors": 4, "frequency_cm-1": 33, "speed_km_per_s": 3.4, "lifetime_ps": 110, "percent_of_heat": 1.7}], "heat_capacity_weighted_anharmonic_linewidth_percent_of_frequency": 0.97, "cubic_forces_at_classical_thermal_displacements_percent_of_harmonic": 18, "four_phonon_percent_of_heat_carrying_phonons_scattering": 5, "tunnelling_percent_of_conductivity": 1}, "ground_state": {"method": "r²SCAN", "program": "dft", "energy_above_hull_meV_per_atom": 38, "magnetic_order": "none"}, "notes_on_the_results": {"notes": ["The conductivity would be 6% higher without four-phonon scattering, and unchanged in the relaxation-time approximation.", "Our own correction for the longest sound waves, which phono3py's mesh samples poorly, gives 12% of the conductivity.", "By the fitted force constants, the lowest optical mode at Γ is 202 cm⁻¹, moving the atoms mostly along c, with 67% of its kinetic energy on Zn and 29% on Ge (26% on Ge1); and the lowest mode of the waves that double the cell, at q = (1/2, 0, 1/2), is 138 cm⁻¹, with 52% of its kinetic energy on Ge (33% on Ge2 and 19% on Ge1), 37% on Zn and 11% on N.", "A separate calculation of its harmonic spectrum, by frozen waves, found no imaginary mode at its own wavevectors."]}, "run_times": {"this_property": ["Drawing of randomly displaced supercells: 2 s on 4 vCPUs (AMD EPYC).", "r²SCAN single point, 182 runs: from 4 s (24 atoms, 9 k-points) to 23 s (40 atoms, 16 k-points) on 4 vCPUs (AMD EPYC), summing to 34 min.", "r²SCAN DFPT permittivity and Born charges with their ground state (8 atoms, 6×6×6 k-mesh, further k-points of its own for the field's response): 12 s on 16 vCPUs (AMD EPYC).", "phono3py and FourPhonon, phonon Boltzmann transport with three-phonon scattering and randomly sampled four-phonon processes, after a fit of force constants to given forces (8 atoms, 1,210 three-phonon q-points): 4.1 min on 16 vCPUs (AMD EPYC).", "Together these used 3.5 vCPU-hours."]}}